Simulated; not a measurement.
{"formula": "Mg30MnFeO32", "space_group": "P4/mmm", "property": "refractive index and optical absorption", "method": {"name": "r²SCAN+U by independent particles, moved to HSE06's gap, without excitons, local fields, phonons or spin–orbit coupling", "program": "dft", "known_error": "We have no test on magnets, and in our tests on 54 other crystals with direct gaps over 1.2 eV, it missed the refractive index measured below the gap by 3% on average."}, "notes": ["In a magnet one shift for all transitions is crude, and those within an ion's own shell, which colour many such crystals, are missing.", "The onsets share the error of HSE06's gap. In our tests on 44 magnetic insulators of 3d metals, HSE06 missed the measured gap, mostly an edge of absorption, by 0.7 eV on average, and was usually too wide.", "The remaining notes are on the crystal's structure and ground state.", "In our tests on oxides, the gap in r²SCAN with a U missed measured ones by 0.5 eV on average, and was about as often too wide as too narrow.", "r²SCAN+U can choose the wrong magnetic order, or give one to a crystal that really has none."], "caution": "Some of these results are doubtful; see the notes after them.", "values": {"refractive_index_at_long_wavelengths": 1.74, "electronic_permittivity": 3.02, "refractive_index_at_589_nm": 1.76, "refractive_index_at_589_nm_by_polarisation": {"across c": 1.75, "along c": 1.77}, "birefringence_at_long_wavelengths": 0.01, "birefringence_at_589_nm": 0.012, "abbe_number": 52, "onset_of_direct_absorption_at_1_per_μm_eV": 4.81, "onset_above_band_gap_eV": 1.04, "onset_of_direct_absorption_at_10_per_μm_eV": 6.34, "direct_absorption_at_589_nm_per_μm": 0, "efficiency_of_an_ideal_solar_cell_0.5_μm_thick_by_direct_absorption_percent": 0.0}, "structure": {"cell": {"a": 8.446, "c": 8.425}, "sites": [["Mg", "1a", 0, 0, 0], ["Mg", "1b", 0, 0, 0.5], ["Mg", "2e", 0, 0.5, 0.5], ["Mg", "2f", 0, 0.5, 0], ["Mg", "4j", 0.2489, 0.2489, 0], ["Mg", "4k", 0.2502, 0.2502, 0.5], ["Mg", "8s", 0.2498, 0, 0.2503], ["Mg", "8t", 0.2476, 0.5, 0.2511], ["Mn", "1c", 0.5, 0.5, 0], ["Fe", "1d", 0.5, 0.5, 0.5], ["O", "2g", 0, 0, 0.2498], ["O", "2h", 0.5, 0.5, 0.2563], ["O", "4i", 0, 0.5, 0.2497], ["O", "4l", 0.2491, 0, 0], ["O", "4m", 0.249, 0, 0.5], ["O", "4n", 0.2439, 0.5, 0], ["O", "4o", 0.2423, 0.5, 0.5], ["O", "8r", 0.2505, 0.2505, 0.2498]], "relaxed_in": "r²SCAN+U (U = 1.7 eV on Mn and 2.5 eV on Fe)", "starting_structure": "a calculated one from the Materials Project"}, "ground_state": {"method": "r²SCAN+U", "program": "dft", "energy_above_hull_meV_per_atom": 6, "magnetic_order": "ferrimagnetic", "kind_of_order_is_decided_in_this_method": false}, "notes_on_the_results": {"notes": ["Every transition is moved up by 0.34 eV, which makes the least direct gap 3.79 eV, as in HSE06. That is also its band gap, to within 0.02 eV. The calculated cell is nearly 32 copies of a smaller one, whose bands it folds together, so the least direct gap here may be an indirect gap of that smaller cell.", "The transition across r²SCAN+U's least direct gap, at Γ in this cell's folded zone, is forbidden or nearly so: its Kane energy 2|p|²/m is under 0.01 eV. The first transition at that point whose mean Kane energy is 1 eV or more lies 2.08 eV higher.", "Direct absorption that is under 1 per μm, but can still matter in a thick piece, begins at the least direct gap of 3.79 eV.", "Some polarisation reaches 1 per μm at 4.79 eV, but from 5.20 to 5.68 eV none does, and only at 5.69 eV do they all. By axis, it is first reached at 5.69 eV across c and 4.79 eV along c. In between, the strongest absorption falls back to 0.61 per μm, at 5.40 eV.", "Up to 11 eV, the mean ε₂, smoothed by 0.1 eV, has peaks of 0.25 at 4.9 eV and 3.1 at 10.0 eV.", "A weaker band lies below the main absorption, and the onset at 1 per μm may be either's.", "The remaining notes are on the crystal's structure and ground state.", "The lowest calculated mixture of competing phases rests on the fitted energy of Fe, with which that metal's compounds are usually off by 0.1 eV for each of its atoms, and seldom by over 0.3. Alloys and other metal-rich compounds of Fe are left out in r²SCAN+U, and one of them might lower the mixture.", "The magnetic order is undecided, since the lowest states are too close to rank with confidence."]}, "run_times": {"this_property": ["HSE06 single point with band energies, 2 runs (64 atoms, 8 k-points, bands at 2 k-points, spin-polarised): 94 s to 2.5 min each on 32 vCPUs (Intel Xeon).", "PBEsol+U single point, 2 runs (64 atoms, 4 k-points, spin-polarised): 20 to 32 s each on 4 vCPUs (Intel Xeon).", "PBEsol+U search for the lowest filling of the orbitals (64 atoms, 4 k-points, spin-polarised, light settings): 50 s on 16 vCPUs (Intel Xeon).", "r²SCAN+U single point with independent-particle optics (64 atoms, 96 k-points, 48-point k-mesh for the optics, 421 bands, k·p interpolation between the k-points, spin-polarised): 5.3 min on 16 vCPUs (Intel Xeon).", "r²SCAN+U single point with independent-particle optics (64 atoms, 96 k-points, 1 k-point for the optics, 98 empty bands, spin-polarised): 3.6 min on 16 vCPUs (Intel Xeon).", "Together these used 4.8 vCPU-hours."]}}